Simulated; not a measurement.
{"material": "amorphous As₄₀In₉Se₅₁", "nominal_atomic_percent": {"As": 40.0, "In": 9.0, "Se": 51.0}, "how_its_cells_were_made": "A learned potential (a NEP) cooled 6 melts of about 100 atoms (starting temperature 1200 K) at 0.7 K/ps, under 0.3 GPa, and another, PET-MAD, annealed them. VASP, in r²SCAN+rVV10 without spin, then relaxed each glass's atoms and volume at 0 K. The melts were cooled under a load, which was chosen to bring six trial glasses near their measured densities. So fast a quench leaves more disorder than a real glass has, and the composition may really crystallise or unmix.", "cells": 6, "density": {"method": "The volume that VASP's r²SCAN+rVV10 gave after the learned potential's quench.", "known_error": "It was about 4% under the measured density in 32 chalcogenide glasses and films.", "g_per_cm3": 4.76}, "thermal_conductivity": {"method": "Calculated by the harmonic theory of Allen and Feldman, in r²SCAN+rVV10 without spin, by our plane-wave PAW DFT code. That relaxed each cell's atoms again at its volume, to 0.003 eV/Å, and found its force constants by perturbation theory, at 300 eV and Γ. They were interpolated to 4×4×4 wavevectors, with the long-ranged forces of the Born charges. Those forces are left out in cell 2, where the filled and empty levels at that k-point, which may be a defect's, lie within 0.5 eV, and the levels there are smeared by 0.05 eV. A mode's diffusivity sums its couplings to the others by the heat flux, and we gave that sum's delta function a Gaussian's standard deviation of 0.38 to 0.41 meV, which is four spacings of the lower half of the modes. The modes have Bose–Einstein statistics, and the structure is frozen at every temperature. Anharmonicity, the long free paths of sound waves, any electrons' heat and a film's interfaces are left out.", "known_error": "It usually reads low, and it failed its check on changes. For about 35 chalcogenide glasses and films at room temperature, it gave a median of about 0.75 of the measured value, and 0.6 to 1.15 for eight in ten. Most bulk selenides read about 0.7, as did Ge₂Sb₂Te₅, the best-measured film, while one laboratory's films and two Te-rich glasses mostly read high. It followed the changes among bulk Ge–Ga–Se glasses, but among like tellurides it did worse than assuming none. Other temperatures are unchecked, and many such glasses soften or crystallise below 600 K.", "numerical_tests": "In tests on about ten chalcogenide cells, another k-point moved the value at 300 K by up to 4%, and the recommended 500 eV by about 1% at most. Leaving out the Born charges' forces lowered it by 2 to 6%. VASP's force constants, with our own sum, gave 7% more in one cell. Twice the atoms moved GeSe₂'s by −1 ± 3%.", "cautions": ["Some of these results are doubtful; see the notes after them."], "at_300_k_w_per_m_k": 0.166, "its_standard_error_over_the_cells": 0.003, "by_cell_at_300_k_w_per_m_k": {"1": 0.162, "2": 0.162, "3": 0.16, "4": 0.166, "5": 0.179, "6": 0.168}, "thermal_diffusivity_at_300_k_mm2_per_s": 0.118, "by_temperature_w_per_m_k": {"100 K": 0.149, "150 K": 0.159, "200 K": 0.163, "250 K": 0.165, "300 K": 0.166, "400 K": 0.167, "500 K": 0.168, "600 K": 0.168}, "notes_on_the_results": {"cautions": ["In cell 4, some interpolated modes away from Γ are imaginary, and are left out."]}}, "minimum_thermal_conductivity": {"method": "Cahill and Pohl's formula, for comparison, with the speeds of sound from Voigt's averages of VASP's r²SCAN+rVV10 elastic constants. For those a learned potential proposed how the ions follow a strain.", "known_error": "It reads high. For about 35 chalcogenides, the value at 300 K was a median 1.3 times the measured one, and 1.1 to 2.1 for eight in ten. Such cells' Young's moduli average about 14% under the measured ones, so the speeds are probably a little low.", "longitudinal_and_transverse_speeds_km_per_s": [2.45, 1.32], "at_300_k_w_per_m_k": 0.3, "at_high_temperature_w_per_m_k": 0.31}, "thermodynamics": {"method": "Our harmonic sums over the same r²SCAN+rVV10 modes of our DFT code, at constant volume.", "known_error": "They weren't checked against measurements. They leave out anharmonicity, expansion, the glass transition and the configurational entropy.", "heat_capacity_j_per_g_k": {"100 K": 0.218, "150 K": 0.259, "200 K": 0.279, "250 K": 0.289, "300 K": 0.295, "400 K": 0.301, "500 K": 0.304, "600 K": 0.306}, "vibrational_entropy_at_300_k_j_per_k_and_mole_of_atoms": 41.4, "zero_point_energy_mev_per_atom": 25.8}, "vibrations": {"method": "Our sums over the same harmonic r²SCAN+rVV10 modes and Allen–Feldman diffusivities of our DFT code, with the cells pooled. A participation ratio is 1 where all atoms share a mode's energy equally.", "known_error": "They weren't checked against measurements. In four cells of various glasses, VASP's wavenumbers agreed within about 5 cm⁻¹ (root mean square). So small a cell describes the lowest band poorly, and overstates a localised mode's participation ratio.", "columns": ["per cent of the modes", "their mean diffusivity in mm²/s", "per cent of the conductivity at 300 K", "their mean participation ratio at Γ", "per cent of the infrared intensity at Γ, by the Born charges of cells 1, 3, 4, 5 and 6"], "by_wavenumber_per_cm": {"0 to 20": [2.1, 0.519, 9.8, 0.39, 0.4], "20 to 40": [8.6, 0.303, 23.0, 0.47, 1.7], "40 to 60": [10.9, 0.222, 21.4, 0.47, 3.0], "60 to 80": [10.9, 0.169, 16.3, 0.46, 3.6], "80 to 100": [9.9, 0.127, 11.1, 0.45, 3.6], "100 to 120": [7.7, 0.084, 5.6, 0.36, 3.4], "120 to 140": [5.6, 0.051, 2.5, 0.24, 3.8], "140 to 160": [3.1, 0.018, 0.5, 0.1, 3.6], "160 to 180": [3.6, 0.024, 0.7, 0.11, 9.7], "180 to 200": [4.7, 0.027, 1.0, 0.13, 14.8], "200 to 220": [7.5, 0.037, 2.3, 0.19, 20.4], "220 to 240": [9.1, 0.034, 2.5, 0.19, 15.6], "240 to 260": [9.8, 0.032, 2.4, 0.2, 10.1], "260 to 280": [5.8, 0.022, 1.0, 0.14, 5.9], "280 to 300": [0.6, 0.003, 0.0, 0.04, 0.5]}}, "dielectric_response": {"method": "Perturbation theory in r²SCAN+rVV10 by our DFT code, on one shifted k-point, with the ions' part from the harmonic modes at Γ. One soft mode can dominate that part in a cell, so these are medians over cells 1, 3, 4, 5 and 6.", "known_error": "These weren't checked against measurements, and defect levels in a quenched cell's gap can inflate them. In 99 chalcogenide cells the electronic constant was a median 6% above that of a method in VASP, and the static one 9%. In cells 1 and 4, the program warned that the k-points may be too few for this response.", "electronic_dielectric_constant": 9.24, "static_dielectric_constant": 18.8, "mean_born_charges_e": {"As": 1.22, "In": 3.08, "Se": -1.51}}, "run_times": ["r²SCAN+rVV10 relaxation, perturbation theory with a field and Allen–Feldman sums in our DFT code, 5 runs (98 to 102 atoms): 1,003 to 1,170 s each on 16 vCPUs (AMD EPYC).", "r²SCAN+rVV10 relaxation, perturbation theory and Allen–Feldman sums in our DFT code (102 atoms): 1,061 s on 16 vCPUs (AMD EPYC)."]}